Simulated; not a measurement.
{"formula": "Ca(ClO2)2", "space_group": "Ccce", "property": "one free layer's structure and bands, and the energy to peel it off the crystal", "method": {"name": "r²SCAN+rVV10, with HSE06 for the gap that is marked so", "program": "dft", "known_error": "In our tests its exfoliation energies lay within the wide scatter of measurements for three crystals and 35% under the one measurement for a fourth, the gaps of 11 monolayers were on average a fifth narrower than tunnelling spectra give on a substrate (which itself narrows them), and the ionisation energies of three dichalcogenides were within 0.15 eV of the usual values on a substrate, so that with the narrow gaps their affinities came out 0.4 to 0.6 eV too large, while wide-gap BN's ionisation energy was 1.5 eV too small. Those tests were all without HSE06."}, "notes": ["The layer's values leave out spin–orbit coupling.", "The shortest contact between the crystal's layers is Cl–Cl.", "The layer was relaxed with about 14 Å of vacuum between its images, keeping its symmetry, and wasn't tested for distortions or unstable vibrations. Its cell is converged to about 0.3% by its stress, with any steps made between relaxations in fixed cells.", "The space group and the ground state are the bulk crystal's, as are the sizes of the errors in the later notes, though their warnings about the method hold for the layer too.", "The remaining notes are on the crystal's structure and ground state.", "The gap in r²SCAN+rVV10 is typically 20 to 30% too narrow, by our tests."], "caution": "Some of these results are doubtful; see the notes after them.", "values": {"exfoliation_energy_meV_per_Å2": 21.6, "exfoliation_energy_meV_per_atom": 50, "layer_band_gap_eV": 3.48, "layer_gap_is_direct": null, "layer_least_direct_gap_eV": 3.53, "layer_least_direct_gap_at": "Γ", "layer_band_gap_hse06_eV": 4.78, "layer_ionisation_energy_eV": 5.08, "layer_electron_affinity_eV": 1.6, "layer_magnetic_order": "none", "layer_thickness_between_outermost_nuclei_Å": 4.22, "layer_strain_when_freed_percent": {"least": -0.3, "greatest": 0.4}, "layer_spacing_in_the_crystal_Å": 6.06, "shortest_contact_between_layers_Å": 3.38}, "structure": {"free_layer": {"layer_group_in_its_standard_setting": "p4/nbm", "cell": {"a": 5.69, "b": 5.69, "gamma": 90.0}, "columns": ["element", "x", "y", "height_Å"], "atoms": [["Ca", 0.0, 0.0, 0.0], ["Ca", 0.5, 0.5, 0.0], ["Cl", 0.0, 0.5, -2.109], ["Cl", 0.5, 0.0, -2.109], ["Cl", 0.0, 0.5, 2.109], ["Cl", 0.5, 0.0, 2.109], ["O", 0.1603, 0.6603, -1.214], ["O", 0.3397, 0.1603, -1.214], ["O", 0.6603, 0.8397, -1.214], ["O", 0.8397, 0.3397, -1.214], ["O", 0.1603, 0.3397, 1.214], ["O", 0.3397, 0.8397, 1.214], ["O", 0.6603, 0.1603, 1.214], ["O", 0.8397, 0.6603, 1.214]], "relaxed_in": "r²SCAN+rVV10"}, "bulk_crystal": {"origin_choice": 2, "cell": {"a": 5.709, "b": 12.113, "c": 5.67}, "sites": [["Ca", "4a", 0, 0.25, 0.25], ["Cl", "8f", 0, 0.5758, 0.25], ["O", "16i", 0.1619, 0.1498, 0.5909]], "relaxed_in": "r²SCAN+rVV10", "starting_structure": "a measured one from the Crystallography Open Database"}}, "ground_state": {"method": "r²SCAN+rVV10", "program": "dft", "energy_above_hull_meV_per_atom": 232, "magnetic_order": "none"}, "notes_on_the_results": {"notes": ["The layer's gap comes out indirect, with its valence top at a point 0.9 of the way from Γ to X and its conduction bottom at Γ, but by under 0.1 eV, too little for the method to settle.", "In HSE06, by the DFT code, at the same positions and without spin–orbit coupling, the layer's gap is 4.78 eV, direct or nearly so. The crystal's gap in HSE06 is 4.23 eV."]}, "run_times": {"this_property": ["r²SCAN+rVV10 single point, 7 runs (14 atoms): from 10 s to 17 s (both of those: 16 k-points, cell with vacuum) on 4 vCPUs (AMD EPYC), summing to 91 s.", "r²SCAN+rVV10 relaxation in a fixed cell, 4 runs (14 atoms, 16 k-points, cell with vacuum): from 8 s to 9 s (both of those: 5 steps) on 16 vCPUs (AMD EPYC), summing to 34 s.", "r²SCAN+rVV10 single point with band energies (14 atoms, 16 k-points, bands at 30 k-points, cell with vacuum): 9 s on 16 vCPUs (AMD EPYC).", "r²SCAN+rVV10 single point with band energies, 2 runs (14 atoms, 16 k-points, cell with vacuum): 14 s (bands at 7 k-points) and 18 s (bands at 15 k-points) on 4 vCPUs (AMD EPYC).", "HSE06 single point with band energies, 2 runs (14 atoms): 13 s (48 k-points, bands at 2 k-points) and 15 s (16 k-points, bands at 3 k-points, cell with vacuum) on 16 vCPUs (AMD EPYC).", "Together these used 27 vCPU-minutes."]}}